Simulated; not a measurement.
{"formula": "AlH2P3O10·2H2O", "space_group": "P2/c", "property": "refractive index and optical absorption", "method": {"name": "r²SCAN+rVV10 by independent particles, moved to HSE06's gap, without excitons, local fields, phonons or spin–orbit coupling", "program": "dft", "known_error": "In our tests on 54 crystals with direct gaps over 1.2 eV, it missed the refractive index measured below the gap by 3% on average, while Abbe numbers were about a quarter too high, and absorption near the edge was often only half the measured."}, "notes": ["Local fields would lower the index and the absorption most for light polarised perpendicular to its layers. In our tests on four layered semiconductors, that index less the one within the layers was 0.2 to 0.6 too high, so a large birefringence may be half the real one, and a small one many times too small or of the wrong sign.", "The onsets share the error of HSE06's gap. In our tests on 19 crystals other than halides to which it gave over 6 eV, HSE06 missed the measured gap, mostly an edge of absorption, by 0.65 eV on average, and was usually too narrow.", "The remaining notes are on the crystal's structure and ground state.", "A real form can lie above another if it is made at high pressure or temperature. DFT can also misrank two forms, as r²SCAN puts rutile above anatase, and hcp Co above bcc.", "The gap in r²SCAN+rVV10 is typically 20 to 30% too narrow, by our tests."], "values": {"refractive_index_at_long_wavelengths": 1.53, "electronic_permittivity": 2.35, "refractive_index_at_589_nm": 1.54, "refractive_index_at_589_nm_by_polarisation": {"at 7° from c": 1.52, "nearly perpendicular to the bc plane": 1.54, "along b": 1.56}, "birefringence_at_long_wavelengths": 0.035, "birefringence_at_589_nm": 0.036, "abbe_number": 94, "onset_of_direct_absorption_at_1_per_μm_eV": 8.29, "onset_above_band_gap_eV": 0.51, "onset_of_direct_absorption_at_10_per_μm_eV": 9.68, "direct_absorption_at_589_nm_per_μm": 0, "efficiency_of_an_ideal_solar_cell_0.5_μm_thick_by_direct_absorption_percent": 0.0}, "structure": {"cell": {"a": 7.781, "b": 4.854, "c": 11.622, "beta": 96.88}, "sites": [["Al", "2a", 0, 0, 0], ["H", "4g", 0.2995, 0.0876, 0.3762], ["H", "4g", 0.4946, 0.3707, 0.1339], ["H", "4g", 0.4755, 0.0565, 0.8627], ["P", "2e", 0, 0.759, 0.25], ["P", "4g", 0.2244, 0.4949, 0.0968], ["O", "4g", 0.0711, 0.0807, 0.8548], ["O", "4g", 0.1487, 0.4381, 0.718], ["O", "4g", 0.1429, 0.3091, 0.5062], ["O", "4g", 0.1917, 0.1953, 0.0723], ["O", "4g", 0.4206, 0.4493, 0.623], ["O", "4g", 0.4107, 0.1131, 0.3481]], "relaxed_in": "r²SCAN+rVV10", "starting_structure": "a measured one from the Crystallography Open Database"}, "ground_state": {"method": "r²SCAN+rVV10", "program": "dft", "energy_above_hull_meV_per_atom": 9, "magnetic_order": "none"}, "notes_on_the_results": {"notes": ["Every transition is moved up by 1.32 eV, which makes the least direct gap 7.78 eV, as in HSE06. That is also its band gap.", "The transition across r²SCAN+rVV10's least direct gap, at Γ, is forbidden or nearly so: its Kane energy 2|p|²/m is under 0.01 eV. The first transition at that point whose mean Kane energy is 1 eV or more lies 1.61 eV higher.", "Direct absorption that is under 1 per μm, but can still matter in a thick piece, begins at the least direct gap of 7.78 eV.", "Some polarisation reaches 1 per μm at 8.24 eV, and at 8.80 eV all of them do, a spread of 0.57 eV. The first polarisation lies at 36° from c and the last at 32° from a, 87° apart.", "Up to 15 eV, the mean ε₂, smoothed, has a peak of 3.1 at 12.1 eV.", "The remaining notes are on the crystal's structure and ground state.", "The crystal lies 9 meV per atom above another structure of this formula, one built by analogy with a form of ScH₆P₃O₁₂, in space group R3c."]}, "run_times": {"this_property": ["HSE06 single point with band energies (44 atoms, 18 k-points, bands at 6 k-points): 33 s on 16 vCPUs (AMD EPYC).", "r²SCAN+rVV10 single point with independent-particle optics, 2 runs (44 atoms, 36 k-points): 20 s (1 k-point for the optics, 77 empty bands) and 3.1 min (113 empty bands) on 16 vCPUs (AMD EPYC).", "Together these used 63 vCPU-minutes."]}}